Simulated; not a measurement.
{"formula": "K5OsO6", "space_group": "C2/m", "property": "Mössbauer parameters", "of": {"nucleus": "189Os"}, "method": {"name": "r²SCAN", "program": "dft", "known_error": "These runs use the DFT code's usual PAW data, as the ground state did."}, "notes": ["The parameters are for atoms at rest. Velocities are for the γ ray of 36.2 keV. The coupling is eQVzz, for the ground level's tabulated quadrupole moment Q of +860 mb (Stone, IAEA, INDC(NDS)-0833, 2021).", "The hyperfine field rests on the calculated magnetic order, leaves out its orbital and dipolar parts, which can be as large, and isn't given as a value. It has hardly been tested at this nucleus, and may be several times off.", "The isomer shift is against a source of ¹⁸⁹Ir, from the density at the nucleus by a straight line that is fitted to the measured shifts of 5 sites. So few sites, none of them in an alloy, make the known error itself unsure, and three of them are complex ions, which we calculated in salts of our own choice. We haven't compared this nucleus's calculated couplings with measured ones.", "Spin–orbit coupling is left out, which can move the gradients at and beside Os. In our tests it moved some heavy elements' by next to nothing, and Bi's in Bi₂Se₃ by over half.", "The gradients are those of the magnetic state, whose order, uneven filling of the orbitals or slight distortion can give a site a gradient or an asymmetry that the structure's symmetry forbids.", "The gradient at Os depends on how its open d shell is filled, which spin–orbit coupling, left out here, can change. In our tests on four salts of Fe with nearly degenerate d orbitals, the splittings were mostly 1.6 to 3 times too large.", "The remaining notes are on the crystal's structure and ground state.", "The magnetic orders were compared without spin–orbit coupling, which is strong on Os, and can change which is lowest.", "r²SCAN can choose the wrong magnetic order, or give one to a crystal that really has none."], "caution": "The crystal's structure or ground state is in some doubt; see the notes after the results.", "values": {"sites": {"Os": {"isomer_shift_mm_per_s": -1.68, "quadrupole_coupling_mm_per_s": 13.11, "Vzz_1e21_V_per_m2": 18.4, "asymmetry": 0.03, "Vzz_axis": "towards a neighbouring O", "contact_hyperfine_field_T": null}}}, "structure": {"cell": {"a": 6.333, "b": 10.868, "c": 6.139, "beta": 110.22}, "sites": [["K", "2a", 0, 0, 0], ["K", "4g", 0, 0.33, 0], ["K", "4h", 0, 0.1661, 0.5], ["Os", "2d", 0, 0.5, 0.5], ["O", "4i", 0.322, 0, 0.6865], ["O", "8j", 0.1885, 0.3744, 0.6947]], "relaxed_in": "r²SCAN", "starting_structure": "a calculated one, made by putting other elements into a structure from the Materials Project or the Crystallography Open Database and relaxing it with the learned potential PET-OMat"}, "ground_state": {"method": "r²SCAN", "program": "dft", "energy_above_hull_meV_per_atom": 0, "magnetic_order": "antiferromagnetic"}, "notes_on_the_results": {"notes": ["At Os the calculation gives a contact hyperfine field of size 33.7 T.", "By Löwdin's projections in the DFT code, Os's d orbitals hold 5.50 electrons, and dxy + dx²−y² − (dxz + dyz)/2 − dz² is +0.40, with z along the axis of Vzz. These counts move charge from anions to cations, so they compare only between sites with like neighbours, and to about 0.03 electron. A positive imbalance makes Vzz more positive, but uneven p orbitals, which aren't counted, often outweigh it.", "The remaining notes are on the crystal's structure and ground state.", "Without a U, the gap in r²SCAN of a compound with moments on an open d shell can be several times too narrow."]}, "run_times": {"this_property": ["r²SCAN single point with electric field gradients (24 atoms, 256 k-points, spin-polarised): 2.8 min on 16 vCPUs (Intel Xeon).", "r²SCAN single point (24 atoms, 256 k-points, spin-polarised): 42 s on 16 vCPUs (AMD EPYC).", "Together these used 56 vCPU-minutes."]}}